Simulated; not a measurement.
{"formula": "Y4Te3S4", "space_group": "C2/m", "property": "spin–orbit splittings at the band edges", "method": {"name": "r²SCAN with spin–orbit coupling", "program": "dft", "known_error": "In our tests on 11 semiconductors with no atom heavier than tellurium, r²SCAN's split-off energies were typically 5% under the measured ones (in Carrier and Wei, arXiv:cond-mat/0403409), while its gaps are usually too narrow, and its spin splittings have had only one test against measurement (Sakano et al., arXiv:1205.3005)."}, "notes": ["The bands, and so the gap, were made self-consistent with spin–orbit coupling, with no atom moved.", "The crystal has an inversion, which with time reversal keeps every level twofold, so no band's spins are split.", "Coordinates of k are in the reciprocal axes of the conventional cell.", "The remaining notes are on the crystal's structure and ground state.", "The gap in r²SCAN+rVV10 is typically 20 to 30% too narrow, by our tests."], "structure": {"cell": {"a": 6.714, "b": 13.805, "c": 6.7, "beta": 103.14}, "sites": [["Y", "8j", 0.2397, 0.3392, 0.7442], ["Te", "2a", 0, 0, 0], ["Te", "4i", 0.3674, 0, 0.6345], ["S", "4g", 0, 0.2826, 0], ["S", "4h", 0, 0.2115, 0.5]], "relaxed_in": "r²SCAN+rVV10", "starting_structure": "a calculated one, made by putting other elements into a structure from the Materials Project or the Crystallography Open Database and relaxing it with the learned potential PET-OMat"}, "values": {"r²SCAN_gap_without_the_coupling_eV": 1.67, "r²SCAN_gap_with_the_coupling_eV": 1.61, "valence_top_at": "near k = (0, 0.42, 0.5)", "conduction_bottom_at": "zone-boundary point k = (0, 0, 0.5)", "valence_spin_splitting_meV": 0, "valence_spin_splitting_coefficient_α_eV_Å": 0, "conduction_spin_splitting_meV": 0, "conduction_spin_splitting_coefficient_α_eV_Å": 0}, "ground_state": {"method": "r²SCAN+rVV10", "program": "dft", "energy_above_hull_meV_per_atom": 0, "magnetic_order": "none"}, "notes_on_the_results": {"notes": ["Without the coupling, neither edge is a threefold level that lies clear of the other bands, so no split-off energy is given."]}, "run_times": {"this_property": ["r²SCAN single point, 2 runs (11 atoms): 6 s (36 k-points) and 21 s (135 k-points) on 4 vCPUs (AMD EPYC).", "r²SCAN single point with band energies (11 atoms, 36 k-points, bands at 80 k-points): 9 s on 16 vCPUs (AMD EPYC).", "r²SCAN single point with band energies (11 atoms, 36 k-points, bands at 36 k-points): 12 s on 4 vCPUs (AMD EPYC).", "r²SCAN+SOC single point with band energies (11 atoms, 36 k-points, with a search for the band edges over many further k-points): 13 s on 16 vCPUs (AMD EPYC).", "Together these used 8.5 vCPU-minutes."]}}